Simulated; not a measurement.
{"formula": "Cr3RhIr4", "space_group": "I4/mmm", "property": "electric field gradients and quadrupole couplings", "method": {"name": "r²SCAN", "program": "dft", "known_error": "These runs use the DFT code's usual PAW data, as the ground state did."}, "notes": ["The gradients are for atoms at rest. Vzz is the tensor's principal value of largest size. A coupling is the size of eQVzz/h, for the isotope's tabulated quadrupole moment Q (Stone, IAEA, INDC(NDS)-0833, 2021). A site's number counts its element's sites in the structure's order.", "Spin–orbit coupling is left out, which can move the gradients at and beside Ir. In our tests it moved some heavy elements' by next to nothing, and Bi's in Bi₂Se₃ by over half.", "The gradients are those of the magnetic state, whose order, uneven filling of the orbitals or slight distortion can give a site a gradient or an asymmetry that the structure's symmetry forbids. Where it makes a site's atoms differ, the largest is given. An NQR line leaves out the hyperfine field of that order, which would split it.", "The remaining notes are on the crystal's structure and ground state.", "r²SCAN can give a metal moments that are too large, or that the real one lacks, and can choose the wrong order.", "r²SCAN's large moments on Cr made several metals' volumes over 5% too large in our tests."], "caution": "Some of these results are doubtful; see the notes after them.", "values": {"sites": {"Cr1": {"Vzz_1e21_V_per_m2": -0.94, "asymmetry": 0.0, "isotope": "53Cr", "quadrupole_coupling_size_MHz": 3.43, "highest_NQR_line_MHz": 1.71}, "Cr2": {"Vzz_1e21_V_per_m2": -1.26, "asymmetry": 0.0, "isotope": "53Cr", "quadrupole_coupling_size_MHz": 4.58, "highest_NQR_line_MHz": 2.29}, "Rh": {"Vzz_1e21_V_per_m2": -2.81, "asymmetry": 0.0}, "Ir": {"Vzz_1e21_V_per_m2": 6.48, "asymmetry": 0.48, "Vzz_axis": "along c", "isotope": "191Ir", "quadrupole_coupling_size_MHz": 128, "highest_NQR_line_MHz": 66.4}}}, "structure": {"cell": {"a": 3.806, "c": 15.09}, "sites": [["Cr", "2a", 0, 0, 0], ["Cr", "4e", 0, 0, 0.2485], ["Rh", "2b", 0, 0, 0.5], ["Ir", "8g", 0, 0.5, 0.1256]], "relaxed_in": "r²SCAN", "starting_structure": "a calculated one from the Alexandria database"}, "ground_state": {"method": "r²SCAN", "program": "dft", "energy_above_hull_meV_per_atom": 0, "magnetic_order": "antiferromagnetic"}, "notes_on_the_results": {"notes": ["By Löwdin's projections in the DFT code, Ir's d orbitals hold 7.91 electrons, and dxy + dx²−y² − (dxz + dyz)/2 − dz² is −0.07, with z along the axis of Vzz. These counts move charge from anions to cations, so they compare only between sites with like neighbours, and to about 0.03 electron. A positive imbalance makes Vzz more positive, but uneven p orbitals, which aren't counted, often outweigh it.", "The gradient at Ir is less sure than the known error says.", "At Cr1, Cr2 and Rh, a coarser mesh of k-points may change the gradient by up to a quarter, or by 0.04 × 10²¹ V/m² where it is small."]}, "run_times": {"this_property": ["r²SCAN single point with electric field gradients (16 atoms, 864 k-points, spin-polarised): 42 s on 16 vCPUs (Intel Xeon).", "r²SCAN single point with electric field gradients on a coarser k-mesh as a check (16 atoms, 392 k-points, spin-polarised): 75 s on 4 vCPUs (Intel Xeon).", "r²SCAN single point (16 atoms, 392 k-points, spin-polarised): 34 s on 16 vCPUs (AMD EPYC).", "Together these used 25 vCPU-minutes."]}}